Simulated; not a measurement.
{"formula": "BiPd2O4", "space_group": "P-1", "property": "a calculation that gave no result", "of": {"calculation": "small strains"}, "method": {"name": "small strains, for the crystal as relaxed in r²SCAN", "program": "The DFT code for the ground state"}, "structure": {"cell": {"a": 5.735, "b": 6.07, "c": 6.44, "alpha": 114.6, "beta": 95.96, "gamma": 111.5}, "sites": [["Bi", "2i", 0.3594, 0.7409, 0.6488], ["Pd", "1a", 0, 0, 0], ["Pd", "1b", 0, 0, 0.5], ["Pd", "1c", 0, 0.5, 0], ["Pd", "1e", 0.5, 0.5, 0], ["O", "2i", 0.0172, 0.3676, 0.2445], ["O", "2i", 0.141, 0.8962, 0.2273], ["O", "2i", 0.3355, 0.3615, 0.6462], ["O", "2i", 0.3746, 0.1456, 0.9916]], "relaxed_in": "r²SCAN", "starting_structure": "a calculated one from the Materials Project"}, "ground_state": {"method": "r²SCAN", "program": "dft", "energy_above_hull_meV_per_atom": 0, "magnetic_order": "none"}, "notes_on_the_results": {"notes": ["A strained cell's electrons did not reach self-consistency."]}, "run_times": {"this_calculation": ["r²SCAN relaxation in a fixed cell for the elastic constants, 2 runs (14 atoms, 900 k-points, spin-polarised, 5 steps): 15 to 16 min each on 16 vCPUs.", "r²SCAN relaxation in a fixed cell for the elastic constants, with its SCF unconverged, 7 runs (14 atoms, 900 k-points, spin-polarised): 8.9 to 21 min each on 16 vCPUs (AMD EPYC), summing to 1.7 h.", "Together these used 35 vCPU-hours."]}}